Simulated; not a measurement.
{"formula": "Zn2Mo3O8", "space_group": "P6_3mc", "property": "relaxed structure and ground state", "method": {"name": "r²SCAN+D3", "program": "dft", "in_general": "The crystal is relaxed with density functional theory in a plane-wave PAW code, using r²SCAN+D3, with spin. That is r²SCAN, a meta-GGA functional, with the D3(BJ) correction for dispersion forces. DFT starts from a learned potential's guess (PET-MAD or PET-OMat) where that lies near the starting structure, and from the starting structure too where the guess goes far. A few collinear magnetic orders are tried wherever a moment survives, and the relaxation keeps the starting symmetry unless such an order lowers it. All this is at 0 K, for perfectly ordered crystals, without zero-point energy, spin–orbit coupling or a Hubbard U. D3 adds an attraction between pairs of atoms, whose strength goes by their elements and their numbers of neighbours. It is used with Becke–Johnson damping and without its three-body term. D4 has one, but its pair terms differ too, since they depend on charges and have other fitted numbers. In the binding between layers, chains or molecules, that difference outweighed the triples in about half of 38 crystals that we compared. For some elements the pairs' strength can change abruptly with the number of neighbours, which put steps of up to 75 meV per atom in the energies of their measured crystals as we scaled the cells. Such steps turned up with Cr, Mn, Fe, Co, Ni, Ge, Mo, Tc, Ru, Pd, In, Sn, W, Re, Tl and Pb, though seldom with some of them."}, "notes": ["The dispersion term of r²SCAN+D3 can change abruptly with an atom's number of neighbours. As we scaled measured crystals' cells, this put steps of up to 13 meV per atom in the energies of some with Mo. We didn't check this crystal or its elements' references for such a step. One could make its cell and energy wrong."], "structure": {"cell": {"a": 5.748, "c": 9.882}, "sites": [["Zn", "2b", "1/3", "2/3", 0], ["Zn", "2b", "1/3", "2/3", 0.4327], ["Mo", "6c", 0.1453, 0.8547, 0.6988], ["O", "2a", 0, 0, 0.0561], ["O", "2b", "1/3", "2/3", 0.8045], ["O", "6c", 0.1665, 0.8335, 0.3165], ["O", "6c", 0.4885, 0.5115, 0.5836]], "relaxed_in": "r²SCAN+D3", "starting_structure": "a measured one from the Crystallography Open Database", "before_relaxation": {"space_group": "P6_3mc", "cell": {"a": 5.784, "c": 9.9}, "sites": [["Zn", "2b", "1/3", "2/3", 0], ["Zn", "2b", "1/3", "2/3", 0.4353], ["Mo", "6c", 0.146, 0.854, 0.6986], ["O", "2a", 0, 0, 0.0567], ["O", "2b", "1/3", "2/3", 0.8034], ["O", "6c", 0.1672, 0.8328, 0.3152], ["O", "6c", 0.4884, 0.5116, 0.5823]]}}, "values": {"volume_Å3_per_atom": 10.88, "density_g_per_cm3": 6.42, "formation_energy_eV_per_atom": -2.003, "band_gap_eV": 1.92, "least_direct_gap_eV": 1.93, "magnetic_order": "none"}, "measured": ["Measured at an unlisted temperature: a = 5.784 Å and c = 9.900 Å (Abe et al., Journal of Solid State Chemistry, 2009; COD 1563740). The relaxed volume is 1.4% smaller. In the measured cell, the relaxed fractional coordinates put every atom within 0.04 Å of its measured place."], "notes_on_the_results": {"notes": ["Relaxed Zn₂Mo₃O₈: space group P6_3mc, 26 atoms in the primitive cell, 10.88 Å³ per atom, 6.42 g/cm³", "Neighbours: Zn1 has 4 O (1 at 1.93 and 3 at 1.96 Å) [ZnO₄ tetrahedron, angles 103 to 115°]. Zn2 has 6 O (3 at 2.02 and 3 at 2.15 Å) [ZnO₆ octahedron, angles 77 to 96°]. Mo has 6 O at 1.95 to 2.14 Å and 2 Mo at 2.51 Å [MoO₆ octahedron, uneven bonds, angles 79 to 101°]. O1 has 3 Mo at 2.02 Å. O2 has 1 Zn at 1.93 Å and 3 Mo at 2.14 Å. O3 has 2 Mo at 1.95 Å and 1 Zn at 2.02 Å. O4 has 2 Zn at 1.96 and 2.15 Å and 2 Mo at 2.07 Å. The shortest Zn–Mo distance is 3.23 Å and Zn–Zn 3.38 Å.", "Formation energy: −2.003 eV per atom, from hcp Zn (space group P6_3/mmc), bcc Mo (space group Im-3m) and O₂ molecules.", "Magnetism: no moments survive from a start with parallel spins.", "Band gap (r²SCAN+D3): 1.92 eV, indirect, from a point near k = (0.43, 0.14, 0) to M. At their nearest, the two edges' k-points lie 0.16 Å⁻¹ apart. The least direct gap is 1.93 eV, at M. Here k is in the reciprocal axes of the conventional cell."]}, "run_times": {"this_calculation": ["The learned potential PET-MAD, first guess at the structure, which DFT may not use (26 atoms): 13 s on 4 vCPUs (AMD EPYC).", "r²SCAN+D3 single point, 2 runs (26 atoms): 37 s (48 k-points, spin-polarised) and 59 s (196 k-points) on 4 vCPUs.", "r²SCAN+D3 relaxation (26 atoms, 48 k-points, 6 steps): 10 s on 16 vCPUs (Intel Xeon).", "r²SCAN+D3 single point with band energies (26 atoms, 48 k-points, bands at 50 k-points): 18 s on 16 vCPUs (Intel Xeon).", "r²SCAN+D3 single point with band energies (26 atoms, 48 k-points, bands at 24 k-points): 36 s on 4 vCPUs (AMD EPYC).", "s-dftd3, D3 dispersion energies at several volumes (26 atoms): 1 s on 4 vCPUs (Intel Xeon).", "Together these used 17 vCPU-minutes."]}}